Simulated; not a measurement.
{"step": "Mo(C6H6)(CO)* → Mo(C6H6)* + CO*", "abbreviations": {"C6H6": "benzene, C6H6"}, "face": "Mo(110)", "about": "Part of a network of reactions for the thermal atomic layer deposition of Mo on itself. The slab was cut from the crystal at rev-vdW-DF2's lattice (a = 3.149 Å), and is 6.7 Å thick, with its lowest 50% of atoms held. In rev-vdW-DF2's tests of this slab with Cl, CO and an adatom, a finer k-mesh than the energies' moved an energy of adsorption by up to 0.03 eV (1.5%), a wider cell (where the site was the same) by 0.02 eV (0.8%), and more held layers by 0.02 eV (0.9%), where the percentages are of those energies' mean size. ", "method": "Plane-wave PAW DFT in our DFT code. rev-vdW-DF2 made the structures and vibrations, from starts that learned potentials proposed, and r²SCAN+rVV10, optB88-vdW and RPBE are single points on those structures. optB88-vdW is close kin to rev-vdW-DF2, so their agreement shows little, and RPBE has no dispersion, so it binds large fragments too weakly. A star marks what is adsorbed. Each fragment is alone in its cell on a clean face, where a film that grows is crowded and rough. Energies are electronic, with no zero-point energy unless they say so. The slab is Mo64, with its lowest 32 atoms held, in a cell of 1.12 nm² by 25 Å, with a dipole correction. Its k-mesh is 2×2 shifted for structures and 3×3 for energies, which are extrapolated from a Gaussian smearing of 0.2 eV. Each energy had a search for lower electronic states. rev-vdW-DF2's also tested for a magnet, and the other methods have spin only where it found one. Wavenumbers are with the slab held still, so by the reduced mass the stretch of a bond to one of its atoms is too low, by up to about half where that atom is much the lighter. Reactants and products are each at their lowest found, and apart, from runs that aren't among those timed here. Atoms count as bonded within 1.22 times the sum of their covalent radii plus 0.1 Å, and hollows of different stacking aren't told apart.", "search": "The learned potential PET-MAD began 18 scans and 40 guesses with the bonds half made, and refined the lowest, which it also tried at 24 other places. Another learned potential climbed from 32 copies of the lowest tops. A second search began from a low pose of Mo(C6H6)(CO)* that DFT had relaxed. DFT tried 7 of the lowest paths, and a lower one may exist. Moves between sites and conformers are taken to be faster than the step. One calculator jumped between all these structures, which is the likely cause of any warning on its trajectory's energy.", "known_errors": ["Against 15 barriers of small molecules on Ru, Rh, Ir and NiAl, derived from measurements (three are those of functionals that match molecular beams, one of them RPBE), the mean absolute error was 0.41 eV (46% of the mean size) in rev-vdW-DF2, 0.50 (55%) in r²SCAN+rVV10, 0.35 (39%) in optB88-vdW and 0.16 (18%) in RPBE. On average rev-vdW-DF2 put the 7 from the gas 0.56 eV (77%) too low, the 5 splittings on the surface 0.29 eV (31%) too low and the 3 recombinations 0.28 eV (22%) too high. In rev-vdW-DF2, 29 differences between them of over 0.2 eV (0.87 on average) were 58% off, and 86% had the right sign. So rev-vdW-DF2 missed our pass mark (0.2 eV and 25%, with differences under 50% off and 85% right in sign). RPBE met it. Trends between faces are barely tested. No measured case had a halogen, a precursor or a large ligand, or was on Mo or a silicide.", "In all 26 whole reactions that were checked against tabulated enthalpies (of metal halides, carbonyls and RuO₄), all four methods put the way from the gaseous precursor to the film too far uphill, by a mean 1.6 to 1.9 eV a molecule (47% to 57% of the mean size). Their spread doesn't show this error, and how it's shared among the steps is unknown.", "A random 162 steps were searched again on PET-MAD alone, about three times as hard and from another seed. In rev-vdW-DF2 its top was over 0.1 eV lower (about 14% of a typical barrier) in 24, and that much higher in 11. Only 10 of the lower ones were converged saddles that lead to the products, and those were at most 0.5 eV lower.", "As a test of the program alone, VASP made r²SCAN+rVV10 single points on the same structures for 1099 steps of smaller fragments without spin. Its barriers differed from our DFT code's by a mean 0.004 eV (0.6% of their mean size), and by at most 0.03."], "outcome": "The top is a saddle that was converged on DFT's forces, with a negative curvature along its mode. DFT relaxations from its two sides gave the structures before and after it. Those could stop at 0.05 eV/Å, so either may be a shelf and no true minimum.", "top_above_the_reactants_eV": {"rev-vdW-DF2": 0.67, "r²SCAN+rVV10": 0.72, "optB88-vdW": 0.61, "RPBE": 0.51, "range": "0.21 eV, 33% of their mean size (0.11 eV without RPBE)"}, "reaction_energy_eV": {"rev-vdW-DF2": 0.62, "r²SCAN+rVV10": 0.64, "optB88-vdW": 0.57, "RPBE": 0.47, "range": "0.17 eV, 30% of their mean size (0.07 eV without RPBE)", "signs": "agree"}, "rates": {"about": "By transition-state theory, at kT/h over the highest in free energy of the top and the two sides, with no tunnelling, diffusion or count of equivalent paths. Where two fragments meet, a constant is per site, and is to be multiplied by both coverages. The adsorbate's atoms vibrate harmonically on a rigid slab, with imaginary modes and those under 50 cm⁻¹ raised to that, which understates the entropy of what is loosely bound.", "°C": [200, 300, 400], "forward": {"rev-vdW-DF2_zero_point_change_to_the_top_eV": -0.01, "rev-vdW-DF2_prefactor_over_the_top_at_300_°C_per_s": "2.3e+13", "log10_rate_constant_per_s": {"rev-vdW-DF2": [6.3, 7.6, 8.5], "r²SCAN+rVV10": [5.8, 7.1, 8.1], "optB88-vdW": [6.9, 8.1, 8.9], "RPBE": [7.9, 8.9, 9.6], "range": [2.1, 1.8, 1.5], "range_without_RPBE": [1.1, 1.0, 0.8]}}, "backward": {"rev-vdW-DF2_zero_point_change_to_the_top_eV": -0.01, "rev-vdW-DF2_prefactor_over_the_top_at_300_°C_per_s": "2.9e+12", "log10_rate_constant_per_s": {"rev-vdW-DF2": [12.0, 12.1, 12.2], "r²SCAN+rVV10": [11.7, 11.9, 12.0], "optB88-vdW": [12.2, 12.2, 12.3], "RPBE": [12.0, 12.1, 12.2], "range": [0.5, 0.3, 0.3], "range_without_RPBE": [0.5, 0.3, 0.3]}}}, "in_rev-vdW-DF2": {"apart": {"Mo(C6H6)(CO)*": "Mo to 4 Mo; C to 1 Mo (×3); C to 2 Mo (×3); C to 3 Mo; O to 1 Mo", "Mo(C6H6)*": "Mo to 4 Mo; C to 1 Mo (×3); C to 3 Mo; C to 2 Mo (×2)", "CO*": "C to 2 Mo; O to 1 Mo"}, "along_the_path": {"before": {"eV_against_the_top_on_the_structures_mesh": -0.4, "parting_Mo1–O15_Å": 2.13, "bonded": "Mo to 4 Mo; C to 1 Mo (×3); C to 2 Mo (×3); C to 3 Mo; O to 1 Mo"}, "top": {"eV_against_the_top_on_the_structures_mesh": 0.0, "parting_Mo1–O15_Å": 2.97, "bonded": "Mo to 4 Mo; C to 1 Mo (×3); C to 3 Mo (×2); C to 2 Mo (×2)"}, "after": {"eV_against_the_top_on_the_structures_mesh": -0.04, "parting_Mo1–O15_Å": 3.71, "bonded": "Mo to 4 Mo; C to 1 Mo (×3); C to 2 Mo (×4)"}}, "at_the_top": {"bonds_to_the_slab_Å": {"Mo1–Mo(s)": [2.38, 2.44, 2.8, 2.94], "C2–Mo(s)": [2.21], "C4–Mo(s)": [2.49, 2.64, 2.69], "C6–Mo(s)": [2.22], "C8–Mo(s)": [2.49, 2.57], "C10–Mo(s)": [2.19], "C12–Mo(s)": [2.48, 2.59], "C14–Mo(s)": [2.02, 2.42, 2.57]}, "own_bonds_Å": {"C2–C4": 1.45, "C4–C6": 1.45, "C6–C8": 1.44, "Mo1–C10": 2.43, "C8–C10": 1.48, "Mo1–H11": 2.13, "C2–C12": 1.44, "C10–C12": 1.48, "C14–O15": 1.21}, "bader_charge_e": -1.71, "bader_charges_e": {"Mo1": 0.19, "C2": -0.18, "C4": -0.23, "C6": -0.18, "C8": -0.2, "C10": -0.28, "C12": -0.2, "C14": 0.35, "O15": -1.14}, "work_function_eV": {"clean": 4.84, "with_it": 4.16}, "d_band_centre_of_the_bonded_atoms_when_clean_eV": -0.21, "largest_move_of_a_slab_atom_Å": 0.17, "wavenumbers_cm-1": "67i 69 87 108 123 170 189 221 229 248 267 307 345 389 484 523 536 542 606 659 687 807 828 853 870 883 908 959 1016 1042 1068 1087 1217 1244 1308 1324 1347 1369 1605 2541 2818 2990 3004 3070 3071", "structure_Å": "Mo1 0.00 0.00 1.87; C2 3.07 -3.62 2.29; H3 3.02 -4.61 2.75; C4 4.36 -2.99 2.06; H5 5.25 -3.62 2.31; C6 4.52 -1.56 2.27; H7 5.43 -1.18 2.74; C8 3.34 -0.74 2.23; H9 3.44 0.29 2.58; C10 1.98 -1.32 2.36; H11 1.38 -0.90 3.22; C12 1.90 -2.79 2.22; H13 0.95 -3.24 2.56; C14 -3.37 0.75 1.69; O15 -2.81 0.45 2.72; Mo(s) -0.88 -1.20 0.01; Mo(s) -1.76 1.44 0.02; Mo(s) 1.87 -1.20 0.17; Mo(s) 0.92 1.37 0.09; Mo(s) 2.77 -3.74 0.10; Mo(s) 4.54 -1.18 0.09; Mo(s) 5.56 -3.80 0.03; Mo(s) -3.58 -1.19 0.01; Mo(s) -4.48 1.39 0.14"}}, "doubts": ["Some of these results are doubtful; see the notes after them."], "notes_on_the_results": {"doubts": ["Mo(C6H6)(CO)* has a ring that lies on the slab, and holds its Mo by only one carbon, so it's well on the way to splitting.", "Mo(C6H6)* has a ring that lies on the slab, and holds its Mo by only one carbon, so it's well on the way to splitting."]}, "run_times": ["a search for a fragment's poses with the learned potential PET-MAD (79 atoms): 627 s on 16 vCPUs (AMD EPYC).", "a search for a step's saddles with the learned potential PET-MAD, 2 runs (79 atoms): 1,299 to 1,749 s each on 16 vCPUs (AMD EPYC).", "rev-vdW-DF2 search for a saddle and its ends in our DFT code, with the learned potential PET-MAD choosing the steps, 3 runs (79 atoms): 650 to 3,564 s each on 16 vCPUs (AMD EPYC).", "rev-vdW-DF2 relaxation of a slab in our DFT code (64 atoms): 29 s on 16 vCPUs (AMD EPYC).", "rev-vdW-DF2 single point on a slab in our DFT code, with a search for lower electronic states, 3 runs (64 to 79 atoms): 20 to 281 s each on 16 vCPUs (AMD EPYC).", "r²SCAN+rVV10 single point on a slab in our DFT code, with a search for lower electronic states, 2 runs (64 to 79 atoms): 166 to 278 s each on 16 vCPUs (AMD EPYC, Intel Xeon).", "optB88-vdW single point on a slab in our DFT code, with a search for lower electronic states, 2 runs (64 to 79 atoms): 41 to 120 s each on 16 vCPUs (AMD EPYC, Intel Xeon).", "RPBE single point on a slab in our DFT code, with a search for lower electronic states, 2 runs (64 to 79 atoms): 45 to 57 s each on 16 vCPUs (AMD EPYC).", "searches for saddles and their ends with a learned potential, and not DFT (79 atoms): 8 s on one shared H100.", "rev-vdW-DF2 force constants of an adsorbate by finite differences in our DFT code, 3 runs (79 atoms): 452 to 520 s each on 16 vCPUs (AMD EPYC)."]}